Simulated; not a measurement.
{"formula": "YRuF6", "space_group": "R-3", "property": "a calculation that gave no result", "of": {"calculation": "magnetocrystalline anisotropy", "settings": {"functional": "r2SCAN", "self-consistent": true}}, "method": {"name": "magnetocrystalline anisotropy, for the crystal as relaxed in r²SCAN", "program": "dft"}, "notes": ["The remaining notes are on the crystal's structure and ground state.", "r²SCAN can choose the wrong magnetic order, or give one to a crystal that really has none."], "caution": "The crystal's structure or ground state is in some doubt; see the notes after the results.", "structure": {"cell": {"a": 5.408, "c": 14.527}, "sites": [["Y", "3a", 0, 0, 0], ["Ru", "3b", 0, 0, 0.5], ["F", "18f", -0.0511, 0.3002, 0.9133]], "relaxed_in": "r²SCAN", "starting_structure": "a calculated one from the Open Quantum Materials Database"}, "ground_state": {"method": "r²SCAN", "program": "dft", "energy_above_hull_meV_per_atom": 81, "magnetic_order": "ferromagnetic", "kind_of_order_is_decided_in_this_method": false}, "notes_on_the_results": {"notes": ["The anisotropy is not settled, since with spin–orbit coupling it is left with under 0.1 eV of gap. The finest k-mesh has 125 points, with a smearing of 0.05 eV.", "The remaining notes are on the crystal's structure and ground state.", "The magnetic order is undecided, since the lowest states are too close to rank with confidence.", "The gap depends on the order: in r²SCAN and on the same k-points, another state, with opposed spins and no net moment, has a gap that is 0.09 eV wider.", "Without a U, the gap in r²SCAN of a compound with moments on an open d shell can be several times too narrow.", "The ground state leaves out spin–orbit coupling, which is strong on Ru, and can change or remove the moments, and with them the order and any gap."]}, "run_times": {"this_calculation": ["r²SCAN single point with force-theorem magnetic anisotropy, stopped by an error (8 atoms, 5×5×5 k-mesh, spin-polarised): 13 s on 16 vCPUs (Intel Xeon).", "r²SCAN single point (8 atoms, 5×5×5 k-mesh, spin-polarised): 18 s on 4 vCPUs (Intel Xeon).", "pymatgen, Ewald sums of magnetic dipoles: 1 s on 4 vCPUs (AMD EPYC).", "r²SCAN+SOC single point (8 atoms, 5×5×5 k-mesh): 75 s on 4 vCPUs (Intel Xeon).", "Together these used 9.7 vCPU-minutes."]}}